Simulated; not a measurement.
{"formula": "InSiO3", "space_group": "P-31m", "property": "point defect", "of": {"defect": "O vacancy"}, "method": {"name": "DD-RSH-CAM supercell at one k-point, with the atoms held where r²SCAN left them after a search in PBEsol, and corrected for its size", "program": "VASP 6.6.1, with our DFT code for the band gap and the permittivities, and pydefect 0.10.1 for the correction", "known_error": "Seven anion vacancies' levels were 0.2 eV from measured ones on average."}, "notes": ["VASP then ran DD-RSH-CAM on four of the defect's structures and on the perfect cell, with the atoms held. Those are the states that were stable in r²SCAN or might become so, and the hybrid hasn't tested any other charge. The valence-band top is the perfect cell's highest level, moved by r²SCAN's step from its k-point to the true top, and the gap of 5.8 eV is DD-RSH-CAM's by our DFT code. DD-RSH-CAM's share of exact exchange falls from 100% at short range to 28% at long range, which is the inverse of the crystal's electronic permittivity, and is half way between at 0.4 Å.", "In our tests on nine oxides of Zn, Cd or main-group metals, DD-RSH-CAM's gap was always wider than the measured one, by 0.7 eV on average. So this gap may be too wide, and levels may lie nearer one edge or both than is given.", "The remaining notes are on the crystal's structure and ground state.", "The gap in r²SCAN is typically 20 to 30% too narrow, by our tests."], "caution": "Some of these results are doubtful; see the notes after them.", "structure": {"cell": {"a": 4.75, "c": 6.827}, "sites": [["In", "2e", 0, 0, 0.3007], ["Si", "2c", "1/3", "2/3", 0], ["O", "6k", 0.379, 0, 0.1437]], "relaxed_in": "r²SCAN", "starting_structure": "a calculated one from the Alexandria database"}, "values": {"host_band_gap_eV": 5.77, "stable_charges": null, "transition_levels": [{"charges": "+2/+1", "above_valence_band_eV": null, "below_conduction_band_eV": null}, {"charges": "+1/0", "above_valence_band_eV": null, "below_conduction_band_eV": null}, {"charges": "0/-2", "above_valence_band_eV": null, "below_conduction_band_eV": null}]}, "ground_state": {"method": "r²SCAN", "program": "our DFT code", "energy_above_hull_meV_per_atom": 74, "magnetic_order": "none"}, "notes_on_the_results": {"notes": ["Charges from +2 to −2 were calculated, in a supercell of 80 atoms whose images lie 10.7 Å apart. There, at one mean-value k-point, away from Γ, VASP relaxed 16 defect structures with PBEsol, and then, with r²SCAN, the best at each charge that the defect held. A relaxation stops, often at its first step in the second functional, once it is predicted to gain under 4 meV more in the first or 8 meV in the second, and that gain is counted. One that runs out of steps may have up to 50 meV left. The size correction (after Kumagai and Oba) uses a static permittivity of 7.6 to 9.2 by axis. Of two sites it is on the one that is lowest at a charge of 0, by 0.02 eV in PBEsol. Its other charges were started only there, and on another site its levels may differ.", "As the Fermi level rises through the gap, the defect's charge seems to go from +2 to +1, then 0, then −2. (+2/+1) isn't settled, and came out 3.42 eV above the valence-band top and 2.35 eV below the conduction-band bottom. (+1/0) isn't settled, and came out 3.48 eV above the valence-band top and 2.29 eV below the conduction-band bottom. (0/−2) isn't settled: at a charge of −1, its hole might trap itself in so polar a crystal, and no distortion that would trap it was calculated. Whatever that state's energy, the charges 0 and −2 cross 5.60 eV above the valence-band top and 0.17 eV below the conduction-band bottom. The charge of 0 may not be stable at all, since the state at a charge of −1 may lie lower.", "Counting from the valence-band top, the study from r²SCAN's energies, in HSE06's gap of 4.4 eV, has (+2/+1) at 2.32 eV; (+1/0) at 2.40 eV. That puts (+2/+1) 2.03 eV and (+1/0) 1.95 eV below HSE06's conduction-band bottom.", "At a charge of 0, its 2 nearest Si (at first 1.78 Å away) move about 0.1 Å outwards, and its nearest In (at first 2.10 Å away) moves about 0.55 Å inwards. At a charge of +1, with one unpaired electron and 62% of the atoms' spin on two In, its 2 nearest Si (at first 1.78 Å away) move about 0.2 Å outwards, and its nearest In (at first 2.10 Å away) moves about 0.2 Å inwards. At a charge of −2, its 2 nearest Si (at first 1.78 Å away) move about 0.1 Å outwards, and its nearest In (at first 2.10 Å away) moves about 0.5 Å inwards. At a charge of +2, its 2 nearest Si (at first 1.78 Å away) move about 0.25 Å outwards, and its nearest In (at first 2.10 Å away) moves about 0.8 Å outwards.", "The remaining notes are on the crystal's structure and ground state.", "The crystal's relaxation began in space group P-1 with 10 atoms in the primitive cell, and ended within 0.03 Å of the higher symmetry of space group P-31m."]}, "run_times": {"this_property": ["Our DFT code, r²SCAN DFPT permittivity and Born charges with their ground state (10 atoms, 75 k-points, further k-points of its own for the field's response): 48 s on 4 vCPUs (Intel Xeon Platinum 8375C).", "Our DFT code, RPA@r²SCAN dielectric matrix at one q-point with its ground state (10 atoms, 3 k-points, 1,197 empty bands, 150 eV screening cutoff): 9 s on 16 vCPUs (AMD EPYC).", "Our DFT code, DD-RSH-CAM single point (10 atoms, 45 k-points): 30 s on 16 vCPUs (AMD EPYC).", "Our DFT code, DD-RSH-CAM's screened stand-in single point with band energies (10 atoms, 45 k-points, bands at 5 k-points): 48 s on 16 vCPUs (AMD EPYC).", "Our DFT code, r²SCAN single point, 2 runs (10 atoms): 4 s (75 k-points) and 8 s (288 k-points) on 4 vCPUs.", "Our DFT code, HSE06 single point with band energies (10 atoms, 45 k-points, bands at 5 k-points): 41 s on 16 vCPUs (AMD EPYC).", "Our DFT code, r²SCAN single point with band energies (10 atoms, 144 k-points, bands at 4 k-points): 11 s on 4 vCPUs (Intel Xeon 6975P-C).", "Our DFT code, r²SCAN DFPT Γ-point phonons, permittivity and Born charges with their ground state (10 atoms, 75 k-points, further k-points of its own for the field's response): 18 s on 16 vCPUs (AMD EPYC).", "pydefect, finite-size charge corrections, 18 runs: 2 to 3 s each on 4 vCPUs, summing to 41 s.", "Its runs, timed or not, include those on the perfect crystal, and the semilocal search for the defect's structures."]}}